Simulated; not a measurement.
{"formula": "C15H18N2O2", "space_group": "P1", "property": "electric field gradients and quadrupole couplings", "method": {"name": "r²SCAN+rVV10", "program": "dft", "known_error": "In our tests on 74 crystals, 83 quadrupole couplings of various elements lay typically 10% from the measured ones, and within 25% four times in five, though small ones can be far off."}, "notes": ["The gradients are for atoms at rest. Vzz is the tensor's principal value of largest size. A coupling is the size of eQVzz/h, for the isotope's tabulated quadrupole moment Q (Stone, IAEA, INDC(NDS)-0833, 2021). A site's number counts its element's sites in the structure's order.", "Our tests had no ²H, and no ¹⁴N in a molecule. Where water or a CH₃, NH₃ or NH₄ group turns, a measured coupling is an average, and can be far smaller.", "The remaining notes are on the crystal's structure and ground state.", "In a crystal of molecules, the gap in r²SCAN+rVV10 was typically 35 to 45% narrower than by G₀W₀ in our tests."], "caution": "Some of these results are doubtful; see the notes after them.", "values": {"sites": {"C1": {"Vzz_1e21_V_per_m2": 2.69, "asymmetry": 0.26}, "C2": {"Vzz_1e21_V_per_m2": 2.43, "asymmetry": 0.36}, "C3": {"Vzz_1e21_V_per_m2": -2.49, "asymmetry": 0.3}, "C4": {"Vzz_1e21_V_per_m2": 3.51, "asymmetry": 0.6}, "C5": {"Vzz_1e21_V_per_m2": 2.7, "asymmetry": 0.33}, "C6": {"Vzz_1e21_V_per_m2": 2.73, "asymmetry": 0.23}, "C7": {"Vzz_1e21_V_per_m2": 2.76, "asymmetry": 0.2}, "C8": {"Vzz_1e21_V_per_m2": 2.64, "asymmetry": 0.36}, "C9": {"Vzz_1e21_V_per_m2": 3.49, "asymmetry": 0.58}, "C10": {"Vzz_1e21_V_per_m2": 1.07, "asymmetry": 0.35}, "C11": {"Vzz_1e21_V_per_m2": -2.46, "asymmetry": 0.28}, "C12": {"Vzz_1e21_V_per_m2": 2.42, "asymmetry": 0.37}, "C13": {"Vzz_1e21_V_per_m2": 2.74, "asymmetry": 0.36}, "C14": {"Vzz_1e21_V_per_m2": 2.89, "asymmetry": 0.2}, "C15": {"Vzz_1e21_V_per_m2": 2.82, "asymmetry": 0.16}, "C16": {"Vzz_1e21_V_per_m2": 0.41, "asymmetry": 0.2}, "C17": {"Vzz_1e21_V_per_m2": -0.71, "asymmetry": 0.53}, "C18": {"Vzz_1e21_V_per_m2": 3.14, "asymmetry": 0.36}, "C19": {"Vzz_1e21_V_per_m2": -0.5, "asymmetry": 0.96}, "C20": {"Vzz_1e21_V_per_m2": 2.95, "asymmetry": 0.13}, "C21": {"Vzz_1e21_V_per_m2": 2.96, "asymmetry": 0.17}, "C22": {"Vzz_1e21_V_per_m2": 3.0, "asymmetry": 0.13}, "C23": {"Vzz_1e21_V_per_m2": 2.98, "asymmetry": 0.12}, "C24": {"Vzz_1e21_V_per_m2": 0.33, "asymmetry": 0.26}, "C25": {"Vzz_1e21_V_per_m2": -0.53, "asymmetry": 0.7}, "C26": {"Vzz_1e21_V_per_m2": -0.68, "asymmetry": 0.49}, "C27": {"Vzz_1e21_V_per_m2": 3.23, "asymmetry": 0.36}, "C28": {"Vzz_1e21_V_per_m2": 2.9, "asymmetry": 0.15}, "C29": {"Vzz_1e21_V_per_m2": 2.83, "asymmetry": 0.2}, "C30": {"Vzz_1e21_V_per_m2": 1.21, "asymmetry": 0.41}, "H1": {"Vzz_1e21_V_per_m2": 2.53, "asymmetry": 0.04, "isotope": "2H", "quadrupole_coupling_size_MHz": 0.175, "highest_NQR_line_MHz": 0.133}, "H2": {"Vzz_1e21_V_per_m2": 2.87, "asymmetry": 0.07, "isotope": "2H", "quadrupole_coupling_size_MHz": 0.198, "highest_NQR_line_MHz": 0.152}, "H3": {"Vzz_1e21_V_per_m2": 2.74, "asymmetry": 0.03, "isotope": "2H", "quadrupole_coupling_size_MHz": 0.19, "highest_NQR_line_MHz": 0.144}, "H4": {"Vzz_1e21_V_per_m2": 2.7, "asymmetry": 0.02, "isotope": "2H", "quadrupole_coupling_size_MHz": 0.187, "highest_NQR_line_MHz": 0.141}, "H5": {"Vzz_1e21_V_per_m2": 2.67, "asymmetry": 0.04, "isotope": "2H", "quadrupole_coupling_size_MHz": 0.184, "highest_NQR_line_MHz": 0.14}, "H6": {"Vzz_1e21_V_per_m2": 2.87, "asymmetry": 0.07, "isotope": "2H", "quadrupole_coupling_size_MHz": 0.198, "highest_NQR_line_MHz": 0.152}, "H7": {"Vzz_1e21_V_per_m2": 2.78, "asymmetry": 0.03, "isotope": "2H", "quadrupole_coupling_size_MHz": 0.192, "highest_NQR_line_MHz": 0.146}, "H8": {"Vzz_1e21_V_per_m2": 2.7, "asymmetry": 0.18, "isotope": "2H", "quadrupole_coupling_size_MHz": 0.186, "highest_NQR_line_MHz": 0.148}, "H9": {"Vzz_1e21_V_per_m2": 2.8, "asymmetry": 0.02, "isotope": "2H", "quadrupole_coupling_size_MHz": 0.193, "highest_NQR_line_MHz": 0.146}, "H10": {"Vzz_1e21_V_per_m2": 2.58, "asymmetry": 0.03, "isotope": "2H", "quadrupole_coupling_size_MHz": 0.179, "highest_NQR_line_MHz": 0.135}, "H11": {"Vzz_1e21_V_per_m2": 2.87, "asymmetry": 0.06, "isotope": "2H", "quadrupole_coupling_size_MHz": 0.199, "highest_NQR_line_MHz": 0.152}, "H12": {"Vzz_1e21_V_per_m2": 2.87, "asymmetry": 0.06, "isotope": "2H", "quadrupole_coupling_size_MHz": 0.198, "highest_NQR_line_MHz": 0.152}, "H13": {"Vzz_1e21_V_per_m2": 2.79, "asymmetry": 0.03, "isotope": "2H", "quadrupole_coupling_size_MHz": 0.193, "highest_NQR_line_MHz": 0.146}, "H14": {"Vzz_1e21_V_per_m2": 2.79, "asymmetry": 0.07, "isotope": "2H", "quadrupole_coupling_size_MHz": 0.193, "highest_NQR_line_MHz": 0.148}, "H15": {"Vzz_1e21_V_per_m2": 2.86, "asymmetry": 0.01, "isotope": "2H", "quadrupole_coupling_size_MHz": 0.198, "highest_NQR_line_MHz": 0.149}, "H16": {"Vzz_1e21_V_per_m2": 2.65, "asymmetry": 0.02, "isotope": "2H", "quadrupole_coupling_size_MHz": 0.183, "highest_NQR_line_MHz": 0.138}, "H17": {"Vzz_1e21_V_per_m2": 2.73, "asymmetry": 0.04, "isotope": "2H", "quadrupole_coupling_size_MHz": 0.189, "highest_NQR_line_MHz": 0.143}, "H18": {"Vzz_1e21_V_per_m2": 2.92, "asymmetry": 0.06, "isotope": "2H", "quadrupole_coupling_size_MHz": 0.202, "highest_NQR_line_MHz": 0.154}, "H19": {"Vzz_1e21_V_per_m2": 2.87, "asymmetry": 0.19, "isotope": "2H", "quadrupole_coupling_size_MHz": 0.198, "highest_NQR_line_MHz": 0.158}, "H20": {"Vzz_1e21_V_per_m2": 2.82, "asymmetry": 0.03, "isotope": "2H", "quadrupole_coupling_size_MHz": 0.195, "highest_NQR_line_MHz": 0.147}, "H21": {"Vzz_1e21_V_per_m2": 2.84, "asymmetry": 0.02, "isotope": "2H", "quadrupole_coupling_size_MHz": 0.196, "highest_NQR_line_MHz": 0.148}, "H22": {"Vzz_1e21_V_per_m2": 2.91, "asymmetry": 0.06, "isotope": "2H", "quadrupole_coupling_size_MHz": 0.201, "highest_NQR_line_MHz": 0.154}, "H23": {"Vzz_1e21_V_per_m2": 2.69, "asymmetry": 0.03, "isotope": "2H", "quadrupole_coupling_size_MHz": 0.186, "highest_NQR_line_MHz": 0.141}, "H24": {"Vzz_1e21_V_per_m2": 2.82, "asymmetry": 0.02, "isotope": "2H", "quadrupole_coupling_size_MHz": 0.195, "highest_NQR_line_MHz": 0.147}, "H25": {"Vzz_1e21_V_per_m2": 2.89, "asymmetry": 0.06, "isotope": "2H", "quadrupole_coupling_size_MHz": 0.2, "highest_NQR_line_MHz": 0.153}, "H26": {"Vzz_1e21_V_per_m2": 2.9, "asymmetry": 0.06, "isotope": "2H", "quadrupole_coupling_size_MHz": 0.2, "highest_NQR_line_MHz": 0.153}, "H27": {"Vzz_1e21_V_per_m2": 2.93, "asymmetry": 0.2, "isotope": "2H", "quadrupole_coupling_size_MHz": 0.202, "highest_NQR_line_MHz": 0.162}, "H28": {"Vzz_1e21_V_per_m2": 2.82, "asymmetry": 0.04, "isotope": "2H", "quadrupole_coupling_size_MHz": 0.195, "highest_NQR_line_MHz": 0.148}, "H29": {"Vzz_1e21_V_per_m2": 2.81, "asymmetry": 0.01, "isotope": "2H", "quadrupole_coupling_size_MHz": 0.194, "highest_NQR_line_MHz": 0.146}, "H30": {"Vzz_1e21_V_per_m2": 2.8, "asymmetry": 0.07, "isotope": "2H", "quadrupole_coupling_size_MHz": 0.193, "highest_NQR_line_MHz": 0.148}, "H31": {"Vzz_1e21_V_per_m2": 2.9, "asymmetry": 0.07, "isotope": "2H", "quadrupole_coupling_size_MHz": 0.201, "highest_NQR_line_MHz": 0.154}, "H32": {"Vzz_1e21_V_per_m2": 2.78, "asymmetry": 0.02, "isotope": "2H", "quadrupole_coupling_size_MHz": 0.192, "highest_NQR_line_MHz": 0.145}, "H33": {"Vzz_1e21_V_per_m2": 2.82, "asymmetry": 0.03, "isotope": "2H", "quadrupole_coupling_size_MHz": 0.195, "highest_NQR_line_MHz": 0.148}, "H34": {"Vzz_1e21_V_per_m2": 2.6, "asymmetry": 0.18, "isotope": "2H", "quadrupole_coupling_size_MHz": 0.18, "highest_NQR_line_MHz": 0.143}, "H35": {"Vzz_1e21_V_per_m2": 2.77, "asymmetry": 0.06, "isotope": "2H", "quadrupole_coupling_size_MHz": 0.191, "highest_NQR_line_MHz": 0.146}, "H36": {"Vzz_1e21_V_per_m2": 2.89, "asymmetry": 0.06, "isotope": "2H", "quadrupole_coupling_size_MHz": 0.2, "highest_NQR_line_MHz": 0.153}, "O1": {"Vzz_1e21_V_per_m2": -14.6, "asymmetry": 0.29, "isotope": "17O", "quadrupole_coupling_size_MHz": 9.05, "highest_NQR_line_MHz": 2.67}, "O2": {"Vzz_1e21_V_per_m2": -13.6, "asymmetry": 0.56, "isotope": "17O", "quadrupole_coupling_size_MHz": 8.42, "highest_NQR_line_MHz": 2.4}, "O3": {"Vzz_1e21_V_per_m2": -13.4, "asymmetry": 0.62, "isotope": "17O", "quadrupole_coupling_size_MHz": 8.28, "highest_NQR_line_MHz": 2.33}, "O4": {"Vzz_1e21_V_per_m2": -14.5, "asymmetry": 0.32, "isotope": "17O", "quadrupole_coupling_size_MHz": 8.96, "highest_NQR_line_MHz": 2.63}, "N1": {"Vzz_1e21_V_per_m2": -5.9, "asymmetry": 0.54, "Vzz_axis": "at 88° to the line to its nearest atom, an H", "isotope": "14N", "quadrupole_coupling_size_MHz": 2.92, "highest_NQR_line_MHz": 2.58}, "N2": {"Vzz_1e21_V_per_m2": -6.2, "asymmetry": 0.43, "Vzz_axis": "at 89° to the line to its nearest atom, an H", "isotope": "14N", "quadrupole_coupling_size_MHz": 3.07, "highest_NQR_line_MHz": 2.63}, "N3": {"Vzz_1e21_V_per_m2": -6.87, "asymmetry": 0.45, "Vzz_axis": "at 88° to the line to its nearest atom, an H", "isotope": "14N", "quadrupole_coupling_size_MHz": 3.39, "highest_NQR_line_MHz": 2.93}, "N4": {"Vzz_1e21_V_per_m2": -7.17, "asymmetry": 0.42, "Vzz_axis": "at 82° to the line to its nearest atom, an H", "isotope": "14N", "quadrupole_coupling_size_MHz": 3.54, "highest_NQR_line_MHz": 3.03}}}, "structure": {"cell": {"a": 6.179, "b": 9.42, "c": 11.984, "alpha": 71.82, "beta": 76.97, "gamma": 79.6}, "sites": [["C", "1a", 0, 0, 0], ["C", "1a", -0.0063, 0.6775, 0.3374], ["C", "1a", -0.0002, 0.7884, 0.2339], ["C", "1a", 0.0609, 0.1346, 0.2952], ["C", "1a", 0.0821, 0.5593, 0.9933], ["C", "1a", 0.1277, 0.6347, 0.8706], ["C", "1a", 0.1581, 0.5543, 0.5183], ["C", "1a", 0.1799, 0.5894, 0.3938], ["C", "1a", 0.2065, 0.9532, 0.0569], ["C", "1a", 0.221, 0.0884, 0.4769], ["C", "1a", 0.2528, 0.3341, 0.1424], ["C", "1a", 0.2603, 0.4595, 0.0487], ["C", "1a", 0.2679, 0.0735, 0.3492], ["C", "1a", 0.3306, 0.4698, 0.5757], ["C", "1a", 0.3765, 0.5317, 0.3295], ["C", "1a", 0.3471, 0.0423, 0.6692], ["C", "1a", 0.4168, 0.024, 0.5437], ["C", "1a", 0.468, 0.2648, 0.1833], ["C", "1a", 0.4976, 0.8596, 0.5481], ["C", "1a", 0.5257, 0.4144, 0.5105], ["C", "1a", 0.546, 0.4438, 0.3877], ["C", "1a", 0.7032, 0.6849, 0.0003], ["C", "1a", 0.7468, 0.7519, 0.8779], ["C", "1a", 0.7565, 0.1619, 0.784], ["C", "1a", 0.7739, 0.4023, 0.8264], ["C", "1a", 0.7748, 0.2329, 0.8789], ["C", "1a", 0.7859, 0.8559, 0.1917], ["C", "1a", 0.8681, 0.5893, 0.0577], ["C", "1a", 0.9609, 0.728, 0.8132], ["C", "1a", 0.984, 0.1687, 0.9344], ["H", "1a", 0.0252, 0.9362, 0.9341], ["H", "1a", 0.0046, 0.596, 0.5691], ["H", "1a", 0.1341, 0.187, 0.8655], ["H", "1a", 0.0743, 0.0304, 0.5255], ["H", "1a", 0.1765, 0.208, 0.4729], ["H", "1a", 0.2951, 0.6167, 0.8205], ["H", "1a", 0.2135, 0.9737, 0.7211], ["H", "1a", 0.3378, 0.8251, 0.2008], ["H", "1a", 0.2865, 0.1594, 0.6666], ["H", "1a", 0.2984, 0.9537, 0.3541], ["H", "1a", 0.312, 0.4459, 0.6718], ["H", "1a", 0.3937, 0.5525, 0.2339], ["H", "1a", 0.3608, 0.7898, 0.5888], ["H", "1a", 0.4294, 0.4861, 0.0093], ["H", "1a", 0.4876, 0.0083, 0.7165], ["H", "1a", 0.5563, 0.0901, 0.4974], ["H", "1a", 0.5657, 0.8441, 0.4598], ["H", "1a", 0.5391, 0.7077, 0.0514], ["H", "1a", 0.6148, 0.1033, 0.3039], ["H", "1a", 0.6294, 0.8158, 0.6018], ["H", "1a", 0.597, 0.2043, 0.7538], ["H", "1a", 0.6146, 0.8235, 0.834], ["H", "1a", 0.6268, 0.2138, 0.9494], ["H", "1a", 0.6274, 0.4525, 0.7844], ["H", "1a", 0.6597, 0.3469, 0.5553], ["H", "1a", 0.6948, 0.3969, 0.3372], ["H", "1a", 0.6496, -0.0078, 0.0554], ["H", "1a", 0.7631, 0.0397, 0.8174], ["H", "1a", 0.7732, 0.4555, 0.8951], ["H", "1a", 0.8261, 0.6554, 0.3847], ["H", "1a", 0.8318, 0.54, 0.1534], ["H", "1a", 0.8914, 0.1892, 0.7068], ["H", "1a", 0.9226, 0.4284, 0.7577], ["H", "1a", 0.915, 0.2945, 0.1702], ["H", "1a", 0.9899, 0.2298, 0.9974], ["H", "1a", 0.9972, 0.7821, 0.7179], ["O", "1a", 0.3819, 0.0064, 0.004], ["O", "1a", 0.6043, 0.8155, 0.2519], ["O", "1a", 0.644, 0.3206, 0.1317], ["O", "1a", 0.8922, 0.0699, 0.3386], ["N", "1a", 0.0636, 0.262, 0.2025], ["N", "1a", 0.1935, 0.8496, 0.1653], ["N", "1a", 0.4631, 0.1432, 0.2775], ["N", "1a", 0.7978, 0.9618, 0.0864]], "relaxed_in": "r²SCAN+rVV10", "starting_structure": "a measured one from the Crystallography Open Database"}, "ground_state": {"method": "r²SCAN+rVV10", "program": "dft", "energy_above_hull_meV_per_atom": 137, "magnetic_order": "none"}, "notes_on_the_results": {"notes": ["By Löwdin's projections, N2's p orbital along the axis of Vzz holds 1.56 electrons, and the two across it 1.25 each on average; N3's p orbital along the axis of Vzz holds 1.58 electrons, and the two across it 1.25 each on average; N4's p orbital along the axis of Vzz holds 1.59 electrons, and the two across it 1.24 each on average. These counts move charge from anions to cations, so they compare only between sites with like neighbours, and to about 0.03 electron. In our tests such counts followed large changes of a gradient, but not always those of about 10%.", "Where the asymmetry is near 1, Vzz's sign and axis say little.", "The remaining notes are on the crystal's structure and ground state.", "Its volume ends 8% smaller than in the measured structure from which it began. The calculation leaves out thermal and zero-point expansion."]}, "run_times": {"this_property": ["r²SCAN+rVV10 single point with electric field gradients (74 atoms, 72 k-points): 44 s on 16 vCPUs (AMD EPYC).", "r²SCAN+rVV10 single point (74 atoms, 72 k-points): 53 s on 16 vCPUs (AMD EPYC).", "Together these used 26 vCPU-minutes."]}}